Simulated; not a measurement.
{"formula": "BeSiN2", "space_group": "Pna2_1", "property": "point defect", "of": {"defect": "Si on N's site", "site": ["N", "4a", 0.0791, 0.6221, 0.374]}, "method": {"name": "HSE06 supercell at one k-point, with the atoms held where r²SCAN left them after a search in PBEsol, and corrected for its size", "program": "VASP 6.6.1, with our DFT code for the band gap and the permittivities, and pydefect 0.10.1 for the correction", "known_error": "This sort of defect wasn't checked systematically, but donors' levels deeper than 0.1 eV were 0.3 eV from measured ones on average, and anion vacancies' 0.5 eV."}, "notes": ["VASP then ran HSE06 on six of the defect's structures and on the perfect cell, with the atoms held. Those are the states that were stable in r²SCAN or might become so, and the hybrid hasn't tested any other charge. The valence-band top is the perfect cell's highest level, moved by r²SCAN's step from its k-point to the true top, and the gap of 6.5 eV is HSE06's by our DFT code.", "The remaining notes are on the crystal's structure and ground state.", "The gap in r²SCAN is typically 20 to 30% too narrow, by our tests."], "caution": "Some of these results are doubtful; see the notes after them.", "structure": {"cell": {"a": 4.971, "b": 5.741, "c": 4.673}, "sites": [["Be", "4a", 0.083, 0.1253, 0], ["Si", "4a", 0.0851, 0.6251, -0.0003], ["N", "4a", 0.0847, 0.1281, 0.3795], ["N", "4a", 0.0791, 0.6221, 0.374]], "relaxed_in": "r²SCAN", "starting_structure": "a measured one from the Crystallography Open Database"}, "values": {"host_band_gap_eV": 6.5, "stable_charges": [3, 2, 1, 0, -1], "further_charges_may_be_stable": true, "transition_levels": [{"charges": "+3/+2", "above_valence_band_eV": 1.76, "below_conduction_band_eV": 4.74}, {"charges": "+2/+1", "above_valence_band_eV": 2.13, "below_conduction_band_eV": 4.38}, {"charges": "+1/0", "above_valence_band_eV": 2.69, "below_conduction_band_eV": 3.81}, {"charges": "0/-1", "above_valence_band_eV": 3.74, "below_conduction_band_eV": 2.76}]}, "ground_state": {"method": "r²SCAN", "program": "our DFT code", "energy_above_hull_meV_per_atom": 0, "magnetic_order": "none"}, "notes_on_the_results": {"notes": ["Charges from +3 to −1 were calculated, in a supercell of 128 atoms whose images lie 11.0 Å apart. There, at one mean-value k-point, away from Γ, VASP relaxed 15 defect structures with PBEsol, and then, with r²SCAN, the best at each charge that the defect held. A relaxation stops, often at its first step in the second functional, once it is predicted to gain under 4 meV more in the first or 8 meV in the second, and that gain is counted. One that runs out of steps may have up to 50 meV left. The size correction (after Kumagai and Oba) uses a static permittivity of 8.0 to 9.1 by axis. Of two sites it is on the one that is lowest at a charge of −1, by 0.16 eV in PBEsol. Its other charges were started only there, and on another site its levels may differ.", "As the Fermi level rises through the gap, the defect's charge seems to go from +3 to +2, then +1, then 0, then −1. (+3/+2) lies 1.76 eV above the valence-band top and 4.74 eV below the conduction-band bottom. (+2/+1) lies 2.13 eV above the valence-band top and 4.38 eV below the conduction-band bottom. (+1/0) lies 2.69 eV above the valence-band top and 3.81 eV below the conduction-band bottom. (0/−1) lies 3.74 eV above the valence-band top and 2.76 eV below the conduction-band bottom.", "Counting from the valence-band top, the study from r²SCAN's energies, in the same gap, has (+3/+2) at 1.75 eV; (+2/+1) at 2.32 eV; (+1/0) at 2.72 eV; (0/−1) at 3.90 eV.", "At a charge of −1, it has 2 Be at 1.96 Å and 2 Si at 2.07 Å, where N had 2 Si at 1.74 Å and 2 Be at 1.77 Å. At a charge of 0, with one unpaired electron and 60% of the atoms' spin on one Si and one Be, it has 2 Be at 2.01 to 2.06 Å and 2 Si at 2.11 Å, where N had 2 Si at 1.74 Å and 2 Be at 1.77 Å. At a charge of +1, it has 2 Be at 1.98 to 2.14 Å, 1 N at 2.01 Å and 2 Si at 2.14 to 2.24 Å, where N had 2 Si at 1.74 Å and 2 Be at 1.77 Å, and lies 0.5 Å off the site. At a charge of +2, with one unpaired electron and 62% of the atoms' spin on one Si and one Be, it has 1 N at 1.93 Å, 2 Be at 2.13 to 2.17 Å and 2 Si at 2.14 to 2.30 Å, where N had 2 Si at 1.74 Å and 2 Be at 1.77 Å, and lies 0.5 Å off the site, and one Be atom has moved 0.7 Å away from the defect's site. At a charge of +3, it has 2 N at 1.89 Å, 1 Be at 2.23 Å and 1 Si at 2.23 Å, where N had 2 Si at 1.74 Å and 2 Be at 1.77 Å, and lies 1.0 Å off the site, and one Be atom has moved 1.4 Å away from the defect's site.", "No charge more positive than +3 was calculated, though it may reach one, so a level may be missing. Only the nearest neighbours are listed, so longer bonds may be left out.", "The study in r²SCAN has these doubts, which the hybrid hasn't tested. A separate search, for the crystal's doping limits, found this defect lower, with a formation energy at the valence-band top of −0.46 eV at a charge of +6, −3.00 eV at +5, −1.53 eV at +4, 0.12 eV at +3 and 1.76 eV at +2, though perhaps on another site. So a stable charge or a level may be missing or wrong here.", "HSE06 often makes so wide a gap too narrow, by a few tenths of an eV or, in the widest, by over 2 eV, so levels may lie further from one edge or both than is given, and one just inside the true gap may be missed."]}, "run_times": {"this_property": ["Our DFT code, r²SCAN single point (16 atoms, 72 k-points): 4 s on 4 vCPUs (AMD EPYC).", "Our DFT code, HSE06 single point with band energies (16 atoms, 54 k-points, bands at 3 k-points): 18 s on 16 vCPUs (AMD EPYC).", "Our DFT code, r²SCAN single point with band energies (16 atoms, 180 k-points, bands at 4 k-points): 16 s on 4 vCPUs (AMD EPYC).", "Our DFT code, r²SCAN DFPT Γ-point phonons, permittivity and Born charges with their ground state (16 atoms, 72 k-points, further k-points of its own for the field's response): 11 s on 16 vCPUs (AMD EPYC).", "pydefect, finite-size charge corrections, 26 runs: 2 to 3 s each on 4 vCPUs (Intel Xeon), summing to 55 s.", "Its runs, timed or not, include those on the perfect crystal, and the semilocal search for the defect's structures."]}}